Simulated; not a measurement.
{"formula": "Ti4CuSnN2", "space_group": "P-6m2", "property": "plasma frequency and Fermi velocity", "method": {"name": "r²SCAN", "program": "The DFT code and BoltzTraP2 26.3.1", "known_error": "In our tests on 28 metals, its plasma frequencies missed the measured ones by 13% in the median and were mostly too high, most of all in the magnets Fe and FeSn, at 1.7 and 2.6 times the measured."}, "notes": ["BoltzTraP2 interpolated the bands from 2648 irreducible k-points. The sums over the Fermi surface are at 300 K, without spin–orbit coupling. The plasma frequency is Drude's, unscreened. All electrons are taken to have one mean free path λ, which isn't calculated. Correlations that make electrons heavier are left out."], "structure": {"cell": {"a": 3.041, "c": 13.272}, "sites": [["Ti", "2g", 0, 0, 0.3253], ["Ti", "2h", "1/3", "2/3", 0.1528], ["Cu", "1a", 0, 0, 0], ["Sn", "1d", "1/3", "2/3", 0.5], ["N", "2i", "2/3", "1/3", 0.2376]], "relaxed_in": "r²SCAN", "starting_structure": "a calculated one from the Open Quantum Materials Database"}, "values": {"plasma_frequency_eV": 2.83, "rms_fermi_velocity_1e5_m_per_s": 3.45, "resistivity_times_mean_free_path_1e-16_ohm_m2": 22.1, "lowest_plasma_frequency_eV": 1.54, "highest_plasma_frequency_eV": 3.29, "resistivity_times_mean_free_path_along_best_axis_1e-16_ohm_m2": 16.9, "resistivity_times_mean_free_path_along_worst_axis_1e-16_ohm_m2": 58.5}, "ground_state": {"method": "r²SCAN", "program": "dft", "energy_above_hull_meV_per_atom": 96, "magnetic_order": "none"}, "notes_on_the_results": {"notes": ["The plasma frequency is 3.29 eV in the ab plane and 1.54 along c, with a root mean square of 2.83. On their own k-mesh, these sums have 0.34 states per eV and atom at the Fermi level.", "The resistivity times λ is 16.9 × 10⁻¹⁶ Ω m² in the ab plane and 58.5 along c, with a harmonic mean of 22.1."]}, "run_times": {"this_property": ["r²SCAN single point with band energies, 2 runs (8 atoms, 507 k-points): 20 s (bands at 81 k-points) and 36 s (bands at 156 k-points) on 4 vCPUs (Intel Xeon).", "r²SCAN single point with band energies, 8 runs (8 atoms, 507 k-points): from 11 s (bands at 320 k-points) to 33 s (bands at 1,324 k-points) on 16 vCPUs, summing to 2.5 min.", "BoltzTraP2, band interpolation and Boltzmann transport, 5 runs (8 atoms, 6 bands): from 3 s (81 irreducible k-points) to 65 s (2,648 irreducible k-points) on 4 vCPUs (AMD EPYC), summing to 86 s.", "Together these used 49 vCPU-minutes."]}}